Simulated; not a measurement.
{"formula": "Cu2CdGeTeS3", "space_group": "Cm", "property": "point defect", "of": {"defect": "Sb on Ge's site"}, "method": {"name": "r²SCAN supercell at one k-point, searched from several starting structures in PBEsol, corrected for its size, and set against HSE06's band edges", "program": "VASP 6.6.1, with our DFT code for the band edges and the permittivity, and pydefect 0.10.1 for the correction"}, "notes": ["Only the nearest neighbours are listed, so longer bonds may be left out.", "The remaining notes are on the crystal's structure and ground state.", "r²SCAN puts Cu's and Ag's filled d levels too high, so such a compound's gap is typically 0.6 to 1.1 eV too narrow, and can close."], "caution": "Some of these results are doubtful; see the notes after them.", "values": {"host_band_gap_eV": 1.2, "stable_charges": [1, 0, -1], "transition_levels": [{"charges": "+1/0", "above_valence_band_eV": 0.69, "below_conduction_band_eV": 0.51}, {"charges": "0/-1", "above_valence_band_eV": 1.03, "below_conduction_band_eV": 0.18}], "formation_energy_with_fermi_level_at_valence_band_top_eV": {"+1": 0.77, "0": 1.46, "-1": 2.49}, "formation_energy_with_fermi_level_in_mid_gap_eV": 1.37, "growth_for_these_energies": {"favours_the_defect": "most", "chemical_potentials_from_elements_at_0_K_eV": {"Sb": -0.19, "Ge": 0.0}, "in_equilibrium_with": ["the phases into which the crystal would decompose, in its place", "elemental Ge", "solid GeTe from Alexandria", "solid GeSbTe₃ (structure by analogy)"]}, "unpaired_electrons": {"+1": 0, "0": 1, "-1": 0}, "capture_of_a_carrier": {"charge_before": 0, "captures": "hole", "zero_phonon_line_eV": 0.69, "relaxation_energy_eV": 0.19, "mean_phonon_energy_meV": 20, "huang_rhys_factor": 9.3, "classical_barrier_to_nonradiative_capture_eV": 0.33, "emission_peak_if_radiative_eV": 0.5, "emission_width_at_300_K_eV": 0.24}}, "structure": {"cell": {"a": 8.033, "b": 7.992, "c": 6.672, "beta": 125.58}, "sites": [["Cu", "4b", 0, 0.2234, 0], ["Cd", "2a", 0.4881, 0, 0.4547], ["Ge", "2a", 0.9656, 0, 0.4669], ["Te", "2a", 0.3575, 0, 0.7596], ["S", "2a", 0.8784, 0, 0.7346], ["S", "4b", 0.3474, 0.2754, 0.2073]], "relaxed_in": "r²SCAN", "starting_structure": "a calculated one from the Open Quantum Materials Database"}, "ground_state": {"method": "r²SCAN", "program": "our DFT code", "energy_above_hull_meV_per_atom": 41, "magnetic_order": "none"}, "notes_on_the_results": {"notes": ["Charges from +1 to −1 were calculated, in a supercell of 48 atoms whose images lie 10.4 Å apart. There, at one mean-value k-point, away from Γ, VASP relaxed eleven defect structures with PBEsol, and then, with r²SCAN, the best at each charge that the defect held. A relaxation stops, often at its first step in the second functional, once it is predicted to gain under 4 meV more in the first or 8 meV in the second, and that gain is counted. One that runs out of steps may have up to 50 meV left. The size correction (after Kumagai and Oba) uses a static permittivity of 11.2 to 11.7 by axis, from our DFT code's perturbation theory with r²SCAN. That functional gives this crystal a direct gap of only 0.50 eV, so the permittivity is a rough one, from a coarse k-mesh that avoids the points of high symmetry.", "Aligned by the mean electrostatic potential, HSE06's valence-band top lies 0.57 eV below r²SCAN's, and its conduction-band bottom 0.12 eV above r²SCAN's, whose gap is 0.51 eV with the supercell's settings. These values leave out spin–orbit coupling, which hardly changes the ground state's gap. Unless it is said below, a deep level stays put while those edges move, so its depth changes by that edge's shift.", "At a charge of +1, it has 3 S at 2.45 to 2.48 Å and 1 Te at 2.73 Å, where Ge had 3 S at 2.28 Å and 1 Te at 2.56 Å. At a charge of 0, with one unpaired electron and 58% of the atoms' spin on three S and one Sb, it has 3 S at 2.55 to 2.58 Å and 1 Te at 2.80 Å, where Ge had 3 S at 2.28 Å and 1 Te at 2.56 Å, and lies 0.3 Å off the site. At a charge of −1, it has 3 S at 2.58 to 2.62 Å and 1 Te at 2.86 Å, where Ge had 3 S at 2.28 Å and 1 Te at 2.56 Å, and lies 0.6 Å off the site.", "These energies put the crystal 41 meV per atom above its competing phases of other formulas, so it is taken as level with them, which narrows the chemical potentials' range or fixes them.", "At a charge of 0 the defect can capture a hole from the valence-band top, which frees 0.69 eV. The atoms then move, by 4.2 amu^½ Å in mass-weighted distance, and give 0.19 eV to phonons, so the emission peaks at 0.50 eV. By the forces that set off that motion, the phonons' mean energy is 20 meV, and so the Huang–Rhys factor is 9.3. That makes the band 0.15 eV wide at half its height in the cold, and 0.24 eV at 300 K. The two states' parabolas cross 0.33 eV up, which is the classical barrier to capture without light. Any error in HSE06's gap passes into these energies. Stiff modes rule the phonons' mean energy, so the Huang–Rhys factor is a lower bound. In our tests in GaN, this method's emission peaks were 0.15 to 0.9 eV too low.", "Not every starting structure settled in the search for a distortion that traps an electron at a charge of +1, so a lower state at a charge of 0 may have been missed."], "on_the_method": {"known_error": "Twenty donors' levels were 0.15 eV from measured ones on average, but the seven deeper than 0.1 eV were 0.4 off and the worst 1.4; formation energies were 0.5 eV off for Schottky and Frenkel pairs, nearly all in halides, and a like calculation of neutral oxygen vacancies was 0.8 eV off."}}, "run_times": {"this_property": ["Our DFT code, r²SCAN single point (8 atoms, 60 k-points): 6 s on 4 vCPUs (AMD EPYC).", "Our DFT code, HSE06 single point with band energies (8 atoms, 80 k-points, bands at 1 k-point): 44 s on 16 vCPUs (AMD EPYC).", "Our DFT code, r²SCAN single point with band energies (8 atoms, 5×5×5 k-mesh, bands at 4 k-points): 11 s on 4 vCPUs (AMD EPYC).", "Our DFT code, r²SCAN DFPT permittivity and Born charges with their ground state (8 atoms, 48 k-points): 69 s on 16 vCPUs (AMD EPYC).", "Our DFT code, r²SCAN DFPT Γ-point phonons with their ground state (8 atoms, 48 k-points): 9.9 min on 16 vCPUs (AMD EPYC).", "pydefect, finite-size charge corrections, 12 runs: 2 to 3 s each on 4 vCPUs (AMD EPYC), summing to 26 s.", "Its runs, timed or not, include those on the perfect crystal, and any on an element, but not those behind its hull of competing phases."]}}